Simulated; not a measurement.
{"what": "The least recoil energy that knocks Si off a surface, as in sputtering and in the ion step of plasma atomic layer etching", "surface": "Si(111), with one F on each top Si atom", "kick": "It's given to the Si atom, along the outward normal.", "series": "Other records change the material, its ending, the modifier, its coverage, the kicked atoms or the angle.", "method": "Born–Oppenheimer molecular dynamics in plane-wave PAW DFT, with r²SCAN in VASP, a cutoff of 400 eV and no dipole correction. It has a shifted 2×2 mesh, Gaussian smearing of 0.08 eV, whose free energy it follows, and the PAW files F, H and Si.", "search": "The kicked atoms are given one common velocity, and the rest start still, at 0 K. Velocity Verlet moves them on VASP's forces, with no thermostat and a time step that keeps each move under about 0.1 Å. As bonds stretch, the electrons are solved again from spin-polarised starts, and a lower state is taken. A trial near the threshold then goes back to about where that state became the lower. The energy that it still gains is added to the outward motion of the kicked atoms and their ligands. A trial ends once the leading atom has turned back, or has come clear, with whatever it carries, by 2.5 Å more than the covalent radii's sum and at least 4 Å, or by 0.8 Å less once it's over the whole slab and pulled by under 0.2 eV/Å. One that does neither in 1.6 ps or 700 steps, or that nears the slab's next image, counts as not leaving. One that is clear counts as leaving if it has energy to spare. That is its kinetic energy along the normal, less the binding that remains and the numerical drift of the total energy, of which a hot molecule, or one with atoms that weren't kicked, is charged only its rise's share. The binding comes from the slab and the fragment calculated apart, each neutral and as it stands. Kicks are tried until one that takes it off and one that doesn't lie within 6%. That assumes that a stronger kick never does less, which can fail where the atom runs into others or can take them with it. Where that seemed likely, a weaker kick was tried too.", "limits": "This is one site and one direction, and counts only the first flight. What leaves is taken to be neutral, and the electrons stay in their lowest state that was found. Their total spin is free to change, which a real flight may be too quick for, and would then cost more. There are no vibrations, which would spread the threshold, and no spin–orbit coupling, which would lower it for a heavy open-shell atom. It isn't the ion energy at which sputtering begins, since an ion passes on only part of its energy, and that has to be turned outwards.", "check_against_measurements": "Three thresholds in r²SCAN were checked against electron-beam damage. A threshold's largest part is the energy to free an atom, which was checked by 24 elements' cohesive energies, without zero-point or spin–orbit terms. In r²SCAN those are a mean of 0.36 eV (6%) off, and the differences between elements 0.51 eV (25%), of which 94% have the right sign. The three thresholds meet the marks that were set beforehand, but those differences miss theirs, of 20%, so a comparison between elemental solids is rough. Si's own cohesive energy is 4.67 eV, 0.2% over its sublimation enthalpy at 298 K (CODATA, 1989). Its bonds to other elements weren't checked.", "slab": "F₉H₉Si₅₄, over 115 Å². The slab was cut from the bulk crystal, with 3 bilayers and an H-capped back. The lowest bilayer and its H are held. The full, ordered layer is an idealised ending. Its lattice is r²SCAN+rVV10's, from our DFT code. Its free atoms were relaxed in r²SCAN in VASP, to a largest force of 0.04 eV/Å.", "threshold_in_r²SCAN": {"eV": 12.7, "between_eV": [12.33, 13.01], "found": "as the middle of those two kicks, to within 2.7%", "the_Si_leaves_just_above_it_as": "Si", "ratio_to_the_frozen_removal_energy": 1.4}, "the_kicked_atoms": {"about": "In r²SCAN, before the kick. Bonds are judged by distance, up to 1.25 times the covalent radii's sum, but none is counted between a compound's cations, and only one for an H on a non-metal.", "kicked_mass_Da": 28.1, "depth_of_the_Si_under_the_highest_atom_Å": 2.36, "bonds_to_the_rest_Å": {"Si–Si": [2.34, 2.34, 2.34, 2.36]}, "the_slab's_gap_on_these_k_points_eV": 1.34}, "frozen_removal_energy": {"about": "The energy to take the kicked atoms far away with every atom frozen, theirs and the slab's, as single points on the r²SCAN structure. The slab and the free atoms are each neutral, and each the lowest that a few starting spins led to. The other methods start from r²SCAN's electronic states, and only rVV10 has long-range dispersion. Nothing relaxes, so it's more than a desorption energy.", "eV": {"r²SCAN": 9.08, "r²SCAN+rVV10": 9.23, "PBEsol": 9.0, "RPBE": 8.15, "HSE06": 9.32}, "the_methods": "agree that it costs energy", "spread_eV": 1.17, "spread_%_of_r²SCAN's": 12.9, "moments_in_r²SCAN_μB": {"free Si": 2, "the slab that is left": 1.0}, "note": "A level of the slab's is partly filled, by the smearing or at only some k-points, so its moment isn't an isolated vacancy's."}, "trials_in_r²SCAN": [{"kick_eV": 12.33, "outcome": "the Si turned back", "after_fs": 126, "steps_calculated": 61, "highest_rise_Å": 4.23, "gained_by_changes_of_spin_state_eV": 0.01, "drift_of_the_total_energy_%_of_the_kick": -0.2}, {"kick_eV": 13.01, "outcome": "Si leaves", "after_fs": 137, "steps_calculated": 67, "highest_rise_Å": 5.33, "kinetic_energy_along_the_normal_eV": 0.18, "binding_that_remains_eV": 0.25, "spare_eV": 0.05, "gained_by_changes_of_spin_state_eV": 0.01, "drift_of_the_total_energy_%_of_the_kick": -0.9}], "the_slowest_flight_that_left": {"about": "In r²SCAN, after the kick of 13.01 eV. The rise, the kinetic energy and the pull are along the normal, for the centre of mass of the kicked atoms with any ligands that hung on them, less any that have broken away. Their moment is that within the PAW spheres, which hold only part of it.", "columns": ["fs", "rise_Å", "kinetic_energy_eV", "the_cell's_potential_energy_eV", "pull_back_eV_per_Å", "moment_μB"], "rows": [[5.8, 0.54, 11.75, 1.26, 3.57, 0.0], [12.03, 1.07, 9.82, 3.08, 3.61, 0.0], [17.71, 1.52, 8.07, 4.61, 4.39, 0.0], [25.49, 2.05, 5.79, 6.29, 2.38, 0.01], [34.48, 2.59, 4.57, 7.1, 1.99, 0.08], [42.85, 3.03, 3.66, 7.67, 2.24, 0.08], [54.51, 3.56, 2.47, 8.49, 2.06, 0.3], [66.34, 4.0, 1.63, 9.45, 1.75, 0.4], [84.5, 4.52, 0.81, 10.85, 1.37, 0.45], [110.65, 5.0, 0.3, 11.26, 0.63, 0.51]], "hardest_pull_eV_per_Å": 4.66, "at_a_rise_of_Å": 1.79, "as_Si_comes_clear": {"angle_from_the_normal_deg": 10, "kinetic_energy_of_its_sideways_motion_eV": 0.01, "kinetic_energy_of_the_slab_eV": 1.67, "largest_move_of_an_atom_of_the_slab_Å": 1.56}}, "least_energy_of_a_particle_that_could_give_the_kick": {"about": "By the kinematics of one elastic head-on collision, from the r²SCAN threshold. They hold only for one direct hit from behind the atom, as by an electron that has crossed a thin foil, and aren't thresholds for a plasma's ions.", "an_ion_eV": {"He": 29.0, "Ne": 13.0, "Ar": 13.1, "Kr": 16.8, "Xe": 21.8}, "an_electron_keV": 142.0}, "tests_of_the_method": {"The frozen removal energy in r²SCAN on a Γ-centred 3×3 mesh": {"eV": 9.06, "difference_eV": -0.01, "difference_%": -0.2}}, "structure": {"about": "In Å, with atoms counted from 0.", "cell": [[11.531, 0.0, 0.0], [-5.766, 9.986, 0.0], [0.0, 0.0, 24.1]], "symbols": ["Si", "Si", "Si", "Si", "Si", "Si", "Si", "Si", "Si", "Si", "Si", "Si", "Si", "Si", "Si", "Si", "Si", "Si", "Si", "Si", "Si", "Si", "Si", "Si", "Si", "Si", "Si", "Si", "Si", "Si", "Si", "Si", "Si", "Si", "Si", "Si", "Si", "Si", "Si", "Si", "Si", "Si", "Si", "Si", "Si", "Si", "Si", "Si", "Si", "Si", "Si", "Si", "Si", "Si", "H", "H", "H", "H", "H", "H", "H", "H", "H", "F", "F", "F", "F", "F", "F", "F", "F", "F"], "positions": [[1.922, 7.767, 3.495], [5.766, 1.11, 3.495], [3.844, 4.438, 3.495], [5.766, 7.767, 3.495], [9.609, 1.11, 3.495], [7.687, 4.438, 3.495], [-1.922, 7.767, 3.495], [1.922, 1.11, 3.495], [0.0, 4.438, 3.495], [0.0, 6.658, 4.28], [3.844, 0.0, 4.28], [1.922, 3.329, 4.28], [3.844, 6.658, 4.28], [7.687, 0.0, 4.28], [5.766, 3.329, 4.28], [-3.844, 6.658, 4.28], [0.0, 0.0, 4.28], [-1.922, 3.329, 4.28], [3.844, 6.657, 6.629], [7.689, -0.001, 6.628], [5.766, 3.328, 6.628], [-3.843, 6.656, 6.628], [-5.765, 9.984, 6.628], [-1.921, 3.328, 6.628], [0.001, 6.657, 6.628], [3.845, -0.001, 6.628], [1.922, 3.328, 6.628], [1.923, 5.546, 7.413], [0.002, 8.876, 7.414], [3.844, 2.218, 7.414], [5.767, 5.547, 7.414], [3.845, 8.875, 7.415], [7.688, 2.218, 7.413], [-1.92, 5.547, 7.414], [-3.842, 8.876, 7.413], [0.001, 2.218, 7.413], [5.766, 5.547, 9.77], [3.845, 8.876, 9.771], [7.688, 2.218, 9.769], [-1.921, 5.547, 9.77], [-3.843, 8.876, 9.767], [0.001, 2.218, 9.768], [1.923, 5.547, 9.768], [0.001, 8.876, 9.77], [3.844, 2.218, 9.77], [3.844, 4.437, 10.523], [1.923, 7.765, 10.523], [5.766, 1.109, 10.523], [7.689, 4.437, 10.523], [5.768, 7.766, 10.523], [9.611, 1.109, 10.523], [0.002, 4.436, 10.523], [-1.921, 7.767, 10.522], [1.922, 1.108, 10.522], [1.922, 7.767, 2.0], [5.766, 1.11, 2.0], [3.844, 4.438, 2.0], [5.766, 7.767, 2.0], [9.609, 1.11, 2.0], [7.687, 4.438, 2.0], [-1.922, 7.767, 2.0], [1.922, 1.11, 2.0], [0.0, 4.438, 2.0], [3.844, 4.437, 12.135], [1.923, 7.762, 12.135], [5.767, 1.111, 12.135], [7.69, 4.435, 12.135], [5.772, 7.766, 12.135], [9.611, 1.112, 12.135], [0.005, 4.434, 12.134], [-1.922, 7.767, 12.134], [1.921, 1.107, 12.134]], "held_atoms": [0, 1, 2, 3, 4, 5, 6, 7, 8, 9, 10, 11, 12, 13, 14, 15, 16, 17, 54, 55, 56, 57, 58, 59, 60, 61, 62], "kicked_atoms": [36], "direction_of_the_kick": [0, 0, 1], "moves_of_over_0.2_Å_by_the_end_of_the_trial_at_13.01_eV": {"Si 30": [-0.01, 0.0, 0.41], "Si 36": [-0.12, 0.05, 5.33], "Si 45": [-0.48, -0.29, 0.69], "Si 48": [0.54, -0.31, 0.59], "Si 49": [0.01, 0.57, 0.68], "F 63": [-1.32, -0.75, 0.38], "F 66": [1.26, -0.72, 0.35], "F 67": [0.0, 1.51, 0.38]}}, "run_times": ["r²SCAN relaxation in VASP (72 atoms): 260 s on 32 vCPUs (AMD EPYC).", "single point in VASP (r²SCAN), 5 runs (71 to 72 atoms): 78 to 1,103 s each on 32 vCPUs (AMD EPYC, Intel Xeon).", "single points of a free atom or molecule in VASP, in several spin states (r²SCAN) (1 atoms): 33 s on 16 vCPUs (AMD EPYC).", "a leg of a r²SCAN trajectory in VASP, 5 runs (72 atoms): 720 to 4,719 s each on 32 vCPUs (AMD EPYC, Intel Xeon).", "single points in VASP (r²SCAN, r²SCAN+rVV10, PBEsol, RPBE), 2 runs (71 to 72 atoms): 154 to 285 s each on 32 vCPUs (AMD EPYC, Intel Xeon).", "single points of a free atom or molecule in VASP, in several spin states (r²SCAN, r²SCAN+rVV10, PBEsol, RPBE) (1 atoms): 51 s on 16 vCPUs (AMD EPYC).", "r²SCAN single point in VASP, with Bader's charges by critic2 (72 atoms): 101 s on 32 vCPUs (AMD EPYC).", "single points in VASP (r²SCAN, HSE06), 2 runs (71 to 72 atoms): 927 to 1,424 s each on 32 vCPUs (AMD EPYC).", "single points of a free atom or molecule in VASP, in several spin states (r²SCAN, HSE06) (1 atoms): 46 s on 16 vCPUs (AMD EPYC)."]}